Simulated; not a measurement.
{"formula": "Cs2CoCl4", "space_group": "Pnma", "property": "magnetic ordering temperature, exchange couplings and magnons", "method": {"name": "r²SCAN+U+rVV10 (U = 2.3 eV on Co) fit to collinear orders' energies, with a classical Monte Carlo", "program": "The DFT code and UppASD 6.0.2", "known_error": "On oxides and fluorides with a U it was mostly too low, and came within a quarter of the measured ordering temperature for 7 of 9 in our first test but only 1 of 11 in a second, where it gave 0.1 to 2 times the measured one, and it was far too high for a ferromagnetic iodide."}, "notes": ["These values belong to the calculated collinear order, which may well not be the real one, and another order would have others.", "The couplings are from the energies of collinear orders, with the relaxed crystal held. 12 runs were made, in cells of up to 56 atoms. The k-meshes have 8 to 12 points.", "The model leaves out anisotropy, which can hold a collinear order against a small gain.", "The Curie–Weiss temperature is much rougher than an ordering temperature, and can have the wrong sign where couplings compete.", "A coupling's neighbours are the number of such pairs that an atom of its first site has, on average.", "With the same couplings, quantum spins S would have mean-field and Curie–Weiss temperatures (S + 1)/S times as large as these classical ones.", "With a U the couplings and magnons may still be too strong. Classical spins order too low, which can hide that in the temperature.", "The remaining notes are on the crystal's structure and ground state.", "In our tests on five chlorides and bromides, the gap in r²SCAN with a U was up to 1.5 eV too narrow.", "r²SCAN+U+rVV10 can choose the wrong magnetic order, or give one to a crystal that really has none."], "caution": "Some of these results are doubtful; see the notes after them.", "values": {"neel_temperature_K": null, "mean_field_temperature_K": null, "curie_weiss_temperature_K": -3.2, "model_keeps_the_order": false, "magnon_bandwidth_meV": null, "mean_spins_with_what_they_induce_μB": {"Co": 3.0}, "chief_couplings": [{"pair": "Co–Co", "distance_Å": 6.53, "neighbours": 2, "spins": "parallel", "J_meV": 0.01}, {"pair": "Co–Co", "distance_Å": 6.6, "neighbours": 2, "spins": "opposed", "J_meV": -0.09}, {"pair": "Co–Co", "distance_Å": 7.27, "neighbours": 2, "spins": "parallel", "J_meV": -0.27}, {"pair": "Co–Co", "distance_Å": 7.32, "neighbours": 4, "spins": "opposed", "J_meV": -0.03}]}, "structure": {"cell": {"a": 9.738, "b": 7.272, "c": 12.699}, "sites": [["Cs", "4c", 0.0234, 0.25, 0.17], ["Cs", "4c", 0.3603, 0.25, 0.8987], ["Co", "4c", 0.2635, 0.25, 0.5784], ["Cl", "4c", 0.1869, 0.25, 0.4098], ["Cl", "4c", 0.4949, 0.25, 0.6042], ["Cl", "8d", 0.172, -0.0035, 0.6535]], "relaxed_in": "r²SCAN+U+rVV10 (U = 2.3 eV on Co)", "starting_structure": "a calculated one from the Materials Project"}, "measured": ["The measured magnetic order is antiferromagnetic, at 0.08 K, by neutron diffraction, on a single crystal (Kenzelmann et al., arXiv:cond-mat/0203070, 2002).", "The measured Néel temperature is 0.217 K, by neutron diffraction, on a single crystal (Kenzelmann et al., arXiv:cond-mat/0203070, 2002).", "A real order can be non-collinear, or repeat over a longer distance than any of the few arrangements that are calculated."], "ground_state": {"method": "r²SCAN+U+rVV10", "program": "dft", "energy_above_hull_meV_per_atom": 0, "magnetic_order": "antiferromagnetic", "kind_of_order_is_decided_in_this_method": false}, "notes_on_the_results": {"notes": ["They are fitted to E = −Σ J e·e over pairs of unit vectors, so a positive J favours parallel spins. There are 5 couplings, out to 7.3 Å, which take in those of longer bonds. Of the couplings, 1 is too small to tell from none, and taken as none. The fit misses the energies by 0.01 meV per spin, where those energies span 0.70 meV per spin. One of the orders lies 0.37 meV per spin below the calculated order.", "All of one atom's couplings add up to: Co −0.20 meV. In such a sum each counts as positive where it favours this order. In the model, parallel spins lie 0.32 meV per spin above this order, with the structure held.", "Cooled in UppASD, the model ends in a spiral or canted state, 0.40 meV per spin below this order. In that state the Co–Co pairs at 6.60 Å that are opposed in this order have a mean cosine of −0.14, and the Co–Co pairs at 7.27 Å that are parallel in this order have a mean cosine of −0.96.", "In a classical Monte Carlo (UppASD) the cooled state orders at 0.70 K, against 2.2 K in mean field. Since that state isn't the collinear order that was calculated, neither of its temperatures is given as a value.", "The remaining notes are on the crystal's structure and ground state.", "The magnetic order is undecided, since the lowest states are too close to rank with confidence.", "The gap depends on the order: in r²SCAN+U+rVV10 and on the same k-points, another state, with a net moment of 1.5 μB per formula unit, has a gap that is 0.06 eV narrower."]}, "run_times": {"this_property": ["r²SCAN+U+rVV10 single point, 12 runs (spin-polarised): from 15 s (28 atoms, 12 k-points) to 43 s (56 atoms, 8 k-points) on 16 vCPUs (AMD EPYC), summing to 6.5 min.", "UppASD, classical Heisenberg Monte Carlo temperature scan with the model's ground state (4 spins and 20 couplings per cell, supercells of some thousands of spins): 23 s on 16 vCPUs (AMD EPYC).", "Together these used 1.8 vCPU-hours."]}}